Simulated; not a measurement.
{"formula": "Ca2LaPaN4", "space_group": "P2/m", "property": "refractive index and optical absorption", "method": {"name": "r²SCAN by independent particles, moved to HSE06's gap, without excitons, local fields, phonons or spin–orbit coupling", "program": "dft", "known_error": "In our tests on 54 crystals with direct gaps over 1.2 eV, it missed the refractive index measured below the gap by 3% on average, while Abbe numbers were about a quarter too high, and absorption near the edge was often only half the measured."}, "notes": ["The onsets share the error of HSE06's gap. In our three tests on gaps that end in an empty f level, HSE06 without spin–orbit coupling lay 0 to 1.1 eV above the measured optical gap.", "The remaining notes are on the crystal's structure and ground state.", "Few compounds of Pa have been made, so a missing competing phase is likelier than usual.", "The gap in r²SCAN is typically 20 to 30% too narrow, by our tests.", "With spin–orbit coupling a gap in r²SCAN is usually too narrow, so it needn't be nearer the real one than the gap without."], "caution": "Some of these results are doubtful; see the notes after them.", "structure": {"cell": {"a": 6.102, "b": 3.615, "c": 6.298, "beta": 110.22}, "sites": [["Ca", "1a", 0, 0, 0], ["Ca", "1f", 0, 0.5, 0.5], ["La", "1e", 0.5, 0.5, 0], ["Pa", "1g", 0.5, 0, 0.5], ["N", "2m", 0.2819, 0, 0.7235], ["N", "2n", 0.2745, 0.5, 0.274]], "relaxed_in": "r²SCAN", "starting_structure": "a calculated one from the Alexandria database"}, "values": {"refractive_index_at_long_wavelengths": 2.55, "electronic_permittivity": 6.5, "refractive_index_at_589_nm": 2.79, "refractive_index_at_589_nm_by_polarisation": {"perpendicular to the bc plane": 2.64, "along b": 2.86, "along c": 2.87}, "birefringence_at_long_wavelengths": 0.195, "birefringence_at_589_nm": 0.231, "abbe_number": null, "onset_of_direct_absorption_at_1_per_μm_eV": 2.34, "onset_above_band_gap_eV": 0.3, "onset_of_direct_absorption_at_10_per_μm_eV": 2.91, "direct_absorption_at_589_nm_per_μm": 0, "efficiency_of_an_ideal_solar_cell_0.5_μm_thick_by_direct_absorption_percent": 13.4}, "ground_state": {"method": "r²SCAN", "program": "dft", "energy_above_hull_meV_per_atom": 53, "magnetic_order": "none"}, "notes_on_the_results": {"notes": ["Every transition is moved up by 0.69 eV, which makes the least direct gap 2.18 eV, as in HSE06. The band gap in HSE06 is 2.04 eV, and without phonons nothing is absorbed between the two.", "The transition across r²SCAN's least direct gap, at Γ, is weak: its Kane energy 2|p|²/m is 0.02 eV, as a mean over polarisations. No transition at that point up to 3.0 eV higher has a mean Kane energy of 1 eV.", "Some polarisation reaches 1 per μm at 2.29 eV, and at 2.70 eV all of them do, a spread of 0.42 eV. The first polarisation lies along b and the last at 15° from a, 90° apart.", "Up to 9 eV, the mean ε₂, smoothed by 0.1 eV, has a peak of 6.4 at 5.8 eV.", "The mean index rises by 0.2975 from 656 to 486 nm, for an Abbe number of 6.0, which doesn't count, since the crystal absorbs at or near those wavelengths.", "Sunlight (AM1.5G) offers 13.7 mA/cm² above the band gap of 2.04 eV, of which a film 500 nm thick on a mirror, with no reflection at its front, absorbs 8.4 by direct transitions. With only the radiative loss of a perfect absorber with that gap, a film's efficiency would be 13.4%.", "If p, d or f levels of Pa form a band edge, spin–orbit coupling mixes them, which can brighten a weak or forbidden transition, though not one that parity forbids, and can shrink the spread between polarisations. r²SCAN misplaces the f levels of La and Pa, so the transitions from or to them are unreliable.", "Spin–orbit coupling, which is left out, narrows the least direct gap by 0.23 eV, and may move the onsets by as much. The absorption at 589 nm could then be much stronger."]}, "run_times": {"this_property": ["HSE06 single point (8 atoms, 128 k-points): 34 s on 16 vCPUs (Intel Xeon).", "r²SCAN single point with independent-particle optics (8 atoms, 120 k-points, 60-point k-mesh for the optics, 94 bands, k·p interpolation between the k-points): 45 s on 4 vCPUs (Intel Xeon).", "r²SCAN single point with independent-particle optics (8 atoms, 120 k-points, 1 k-point for the optics, 46 empty bands): 17 s on 4 vCPUs (Intel Xeon).", "Together these used 13 vCPU-minutes."]}}